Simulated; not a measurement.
{"material": "Hf0.5Zr0.5O2 with Mg on 6.25% of the cation sites and compensating vacancies on 3.12% of the O sites, stress-free", "wanted": "its permittivity, stiffness and piezoelectric constants", "series": ["Hf0.5Zr0.5O2 with 2 X on cation sites and 2 anion vacancies, in a cell of 32 formula units, stress-free: the element X changes", "Hf0.5Zr0.5O2 with n Mg on cation sites and n anion vacancies, in a cell of 32 formula units, stress-free: the number n changes", "Fluorite oxides with 2 Mg on cation sites and 2 anion vacancies, in a cell of 32 formula units, stress-free: the host changes"], "method": "Plane-wave PAW DFT in our DFT code, at 0 K, in a neutral periodic cell of 32 formula units, Hf15Zr15Mg2O62, with a smooth cutoff centred at 570 eV (510 in HSE06). Structures were searched with the learned potential PET-MAD, and relaxed on the forces of r²SCAN+rVV10. The cations are in one fixed quasi-random arrangement. Vacancies and guest anions are on the lowest sites that a search of each stress-free phase found. The search for the tetragonal phase leans against forms in which Hf and Zr lose their eighth bond, so such a form can lie lower. The cell's edges are relaxed and its angles held, but for the monoclinic one. Values in r²SCAN, PBEsol, LDA and HSE06 are each relaxed again in that functional, on its own lattice. Gaps are between the last filled and the first empty level on four k-points that include Γ, after a search for lower electronic states. Optical permittivities and Born charges are by perturbation theory, on k-points that our DFT code refines. The ions' harmonic response, the stiffness and the Berry phases are by finite differences on the k-point (¼, ¼, ¼), and in HSE06 on those four points.", "definitions": "Permittivities are relative and at fixed strain, stiffnesses are at fixed field, and piezoelectric constants are the proper ones. All are those of one domain, with no part from moving walls, hopping defects or a change of phase. Axes 1, 2 and 3 are x, y and z, which lie along or near each cell's a, b and c. In the polar phase a is the long axis, and c points along the polarisation as counted from the fluorite structure. The tetragonal phase has a cell like the fluorite's, and its fourfold axis is that of its largest shift, which is usually a. d33f is along c, with the plane across it clamped. A mean is a third of the trace. The effective polar frequency is that at which one vibration with all the Born charges' strength would give the ions' part of the permittivity. The shifts are means along axis 3, for a field or a strain along it, and linearity is tested only there. Coordinations are Hoppe's effective ones.", "known_errors": ["Mean errors of r²SCAN+rVV10 against measurements at room temperature, with marks that were set beforehand: monoclinic and polar fluorites' static permittivity, 17% on 4 values (mark 25%); bulk yttria-stabilised zirconia's static permittivity, 21% on 4 values (mark 20%) and 44% on 1 change with doping, which misses; doped tetragonal and cubic films' static permittivity, 41% on 6 values (mark 25%), which misses; yttria-stabilised zirconia's optical permittivity, 9% on 1 value (mark 10%).", "For HfO2 and its alloys alone, the sizes were off by these amounts: static permittivity −31 to +145% (8 values).", "For ZrO2 and its alloys alone, the sizes were off by these amounts: static permittivity −11 to +27% (6 values); optical permittivity +9% (1 value).", "Laboratories differ by up to about half on these permittivities. Stiffnesses, piezoelectric constants, strained films and uncompensated vacancies weren't checked against measurements.", "Against denser k-meshes, in one or two doped cells, the semilocal permittivities, stiffnesses and e33 moved by 0.2% at most, and the shears' e by under 2%, but the one k-point splits tetragonal HfO2's two equal principal values by up to 6%.", "In 16 polar cells VASP, along our DFT code's patterns of shifts, differed on average by 2.9% in the ions' part of ε33, 3.7% in e33 and 0.6% in C33.", "In 3 doped hafnias, the standard deviation between two or three quasi-random arrangements was 0 to 2% in the monoclinic phase's mean static permittivity, 1 to 5% in the polar one's, 18 to 39% in the tetragonal one's and 7 to 43% in e33.", "In 5 doped zirconias, the standard deviation between two or three quasi-random arrangements was 0 to 1% in the monoclinic phase's mean static permittivity, 1 to 10% in the polar one's, 2 to 7% in the tetragonal one's and 3 to 32% in e33."], "doubts": ["Some of these results are doubtful; see the notes after them."], "phases": {"polar orthorhombic (Pca2₁)": {"mean_static_permittivity": {"r²SCAN+rVV10": 23.1, "r²SCAN": 23.5, "PBEsol": 24.3, "LDA": 23.4, "HSE06": 22.6}, "static_permittivity_11_22_33": {"r²SCAN+rVV10": [19.6, 23.7, 25.9], "r²SCAN": [20.0, 24.4, 26.1], "PBEsol": [20.8, 25.4, 26.6], "LDA": [19.9, 24.1, 26.1], "HSE06": [19.3, 23.4, 25.0]}, "mean_optical_permittivity": {"r²SCAN+rVV10": 4.75, "r²SCAN": 4.72, "PBEsol": 5.16, "LDA": 5.16, "HSE06": 4.42}, "e33_C_per_m2": {"r²SCAN+rVV10": -0.79, "r²SCAN": -0.7, "PBEsol": -0.77, "LDA": -0.85, "HSE06": -0.7}, "e31_C_per_m2": {"r²SCAN+rVV10": -0.64, "r²SCAN": -0.96, "PBEsol": -0.66, "LDA": -0.13, "HSE06": -1.04}, "e32_C_per_m2": {"r²SCAN+rVV10": -1.15, "r²SCAN": -1.15, "PBEsol": -1.1, "LDA": -1.03, "HSE06": -1.1}, "e15_C_per_m2": {"r²SCAN+rVV10": 0.01, "r²SCAN": -0.06, "PBEsol": 0.0, "LDA": 0.11, "HSE06": -0.07}, "e24_C_per_m2": {"r²SCAN+rVV10": 0.72, "r²SCAN": 0.68, "PBEsol": 0.74, "LDA": 0.83, "HSE06": 0.6}, "d33_pm_per_V": {"r²SCAN+rVV10": -1.0, "r²SCAN": -0.6, "PBEsol": -1.1, "LDA": -1.6, "HSE06": -0.6}, "d31_pm_per_V": {"r²SCAN+rVV10": -0.5, "r²SCAN": -1.8, "PBEsol": -0.6, "LDA": 1.4, "HSE06": -2.1}, "d32_pm_per_V": {"r²SCAN+rVV10": -2.4, "r²SCAN": -2.2, "PBEsol": -2.4, "LDA": -2.6, "HSE06": -1.9}, "d15_pm_per_V": {"r²SCAN+rVV10": 0.2, "r²SCAN": -0.7, "PBEsol": 0.0, "LDA": 1.5, "HSE06": -1.0}, "d24_pm_per_V": {"r²SCAN+rVV10": 9.6, "r²SCAN": 9.1, "PBEsol": 10.4, "LDA": 11.6, "HSE06": 7.6}, "d33f_pm_per_V": {"r²SCAN+rVV10": -1.98, "r²SCAN": -1.78, "PBEsol": -2.03, "LDA": -2.13, "HSE06": -1.74}, "C11_C22_C33_GPa": {"r²SCAN+rVV10": [354, 385, 395], "r²SCAN": [341, 381, 393], "PBEsol": [341, 368, 377], "LDA": [362, 389, 394], "HSE06": [340, 389, 400]}, "C23_C13_C12_GPa": {"r²SCAN+rVV10": [132, 109, 142], "r²SCAN": [129, 102, 133], "PBEsol": [128, 108, 138], "LDA": [138, 121, 154], "HSE06": [129, 99, 131]}, "C44_C55_C66_GPa": {"r²SCAN+rVV10": [76, 78, 104], "r²SCAN": [75, 74, 101], "PBEsol": [71, 74, 99], "LDA": [73, 80, 105], "HSE06": [78, 74, 102]}, "Hill_bulk_and_shear_moduli_GPa": {"r²SCAN+rVV10": [210, 99], "r²SCAN": [204, 97], "PBEsol": [203, 94], "LDA": [218, 98], "HSE06": [205, 99]}, "gap_eV": {"r²SCAN+rVV10": 4.24, "r²SCAN": 4.29, "PBEsol": 3.77, "LDA": 3.78, "HSE06": 5.41}, "lattice_constants_A": {"r²SCAN+rVV10": [5.22, 5.045, 5.078], "r²SCAN": [5.236, 5.056, 5.092], "PBEsol": [5.214, 5.04, 5.072], "LDA": [5.167, 5.002, 5.03], "HSE06": [5.228, 5.051, 5.085]}, "what_explains_them_in_r²SCAN+rVV10": {"volume_per_cation_site_A3": 33.43, "density_g_per_cm3": 7.895, "by_element": {"Mg": {"coordination": 5.2, "bond_A": 2.079, "bader_charge_e": 1.77, "mean_born_charge_e": 2.28, "shift_against_O_pm_per_MV_per_cm": 0.9, "shift_against_O_pm_per_percent_of_strain": -0.96}, "Hf": {"coordination": 6.6, "bond_A": 2.123, "bader_charge_e": 2.72, "mean_born_charge_e": 5.17, "shift_against_O_pm_per_MV_per_cm": 0.87, "shift_against_O_pm_per_percent_of_strain": -0.71}, "Zr": {"coordination": 6.6, "bond_A": 2.141, "bader_charge_e": 2.69, "mean_born_charge_e": 5.28, "shift_against_O_pm_per_MV_per_cm": 0.92, "shift_against_O_pm_per_percent_of_strain": -0.63}, "O": {"coordination": 3.4, "bond_A": 2.129, "bader_charge_e": -1.37, "mean_born_charge_e": -2.6}}, "largest_shear_stress_that_the_held_shape_leaves_GPa": 1.3, "anions'_mean_polar_shift_A": 0.244, "vacancies'_and_guest_anions'_sites": [{"what": "anion vacancy", "bonded_sites": ["Hf", "Mg", "Zr"], "nearest_dopant_A": 2.2, "nearest_vacancy_A": 3.0}, {"what": "anion vacancy", "bonded_sites": ["Hf", "Mg", "Zr"], "nearest_dopant_A": 2.0, "nearest_vacancy_A": 3.0}], "effective_polar_frequency_per_cm": 300, "ions'_part_of_the_permittivity_33": {"linear": 21.2, "between fields of ±1 MV/cm": 21.2}, "with_the_ions_clamped": {"e33_C_per_m2": 0.54, "C33_GPa": 439}, "ions'_part_of_e33_C_per_m2": {"linear": -1.33, "between strains of ±0.5%": -1.33}}}, "tetragonal (P4₂/nmc)": {"mean_static_permittivity": {"r²SCAN+rVV10": 39.3, "r²SCAN": 30.8, "PBEsol": 43.7, "LDA": 37.9, "HSE06": 30.0}, "static_permittivity's_principal_values": {"r²SCAN+rVV10": [20.3, 36.5, 61.2], "r²SCAN": [20.4, 32.0, 40.1], "PBEsol": [21.8, 40.3, 69.0], "LDA": [21.7, 39.0, 53.1], "HSE06": [20.0, 30.5, 39.5]}, "mean_optical_permittivity": {"r²SCAN+rVV10": 4.79, "r²SCAN": 4.74, "PBEsol": 5.2, "LDA": 5.22, "HSE06": 4.44}, "Hill_bulk_and_shear_moduli_GPa": {"r²SCAN+rVV10": [186, 71]}, "gap_eV": {"r²SCAN+rVV10": 4.67, "r²SCAN": 4.59, "PBEsol": 4.14, "LDA": 4.12, "HSE06": 5.78}, "lattice_constants_A": {"r²SCAN+rVV10": [5.148, 5.07, 5.065], "r²SCAN": [5.169, 5.089, 5.089], "PBEsol": [5.138, 5.064, 5.06], "LDA": [5.082, 5.022, 5.018], "HSE06": [5.158, 5.082, 5.082]}, "share_of_Hf_and_Zr_with_eight_bonds_of_those_that_vacancies_allow": {"r²SCAN+rVV10": 0.71, "r²SCAN": 0.49, "PBEsol": 0.71, "LDA": 0.84, "HSE06": 0.53}, "what_explains_them_in_r²SCAN+rVV10": {"volume_per_cation_site_A3": 33.05, "density_g_per_cm3": 7.985, "by_element": {"Mg": {"coordination": 5.0, "bond_A": 2.06, "bader_charge_e": 1.77, "mean_born_charge_e": 2.25, "shift_against_O_pm_per_MV_per_cm": 0.9}, "Hf": {"coordination": 6.5, "bond_A": 2.126, "bader_charge_e": 2.73, "mean_born_charge_e": 5.2, "shift_against_O_pm_per_MV_per_cm": 1.87}, "Zr": {"coordination": 6.9, "bond_A": 2.158, "bader_charge_e": 2.7, "mean_born_charge_e": 5.32, "shift_against_O_pm_per_MV_per_cm": 1.87}, "O": {"coordination": 3.4, "bond_A": 2.139, "bader_charge_e": -1.37, "mean_born_charge_e": -2.62}}, "largest_shear_stress_that_the_held_shape_leaves_GPa": 1.4, "anions'_mean_tetragonal_shift_along_a_b_c_A": [0.24, 0.0, 0.02], "vacancies'_and_guest_anions'_sites": [{"what": "anion vacancy", "bonded_sites": ["Hf", "Mg", "Zr", "Zr"], "nearest_dopant_A": 2.1, "nearest_vacancy_A": 5.7}, {"what": "anion vacancy", "bonded_sites": ["Hf", "Hf", "Mg", "Zr"], "nearest_dopant_A": 2.1, "nearest_vacancy_A": 5.7}], "effective_polar_frequency_per_cm": 219, "ions'_part_of_the_permittivity_33": {"linear": 42.8, "between fields of ±1 MV/cm": 43.4}}}, "monoclinic (P2₁/c)": {"mean_static_permittivity": {"r²SCAN+rVV10": 17.6, "r²SCAN": 18.0, "PBEsol": 18.5, "LDA": 17.6, "HSE06": 17.4}, "static_permittivity's_principal_values": {"r²SCAN+rVV10": [15.3, 18.3, 19.3], "r²SCAN": [15.6, 18.8, 19.7], "PBEsol": [16.0, 19.3, 20.3], "LDA": [15.2, 18.3, 19.3], "HSE06": [15.3, 18.0, 18.9]}, "mean_optical_permittivity": {"r²SCAN+rVV10": 4.58, "r²SCAN": 4.56, "PBEsol": 4.96, "LDA": 4.97, "HSE06": 4.26}, "Hill_bulk_and_shear_moduli_GPa": {"r²SCAN+rVV10": [203, 94]}, "gap_eV": {"r²SCAN+rVV10": 4.11, "r²SCAN": 4.15, "PBEsol": 3.65, "LDA": 3.62, "HSE06": 5.27}, "lattice_constants_A": {"r²SCAN+rVV10": [5.291, 5.124, 5.163], "r²SCAN": [5.308, 5.139, 5.171], "PBEsol": [5.284, 5.12, 5.162], "LDA": [5.236, 5.078, 5.124], "HSE06": [5.301, 5.14, 5.161]}, "what_explains_them_in_r²SCAN+rVV10": {"angles_deg": [90.0, 90.0, 99.2], "volume_per_cation_site_A3": 34.54, "density_g_per_cm3": 7.642, "by_element": {"Mg": {"coordination": 5.7, "bond_A": 2.107, "bader_charge_e": 1.77, "mean_born_charge_e": 2.25, "shift_against_O_pm_per_MV_per_cm": 0.57}, "Hf": {"coordination": 6.6, "bond_A": 2.12, "bader_charge_e": 2.71, "mean_born_charge_e": 5.1, "shift_against_O_pm_per_MV_per_cm": 0.52}, "Zr": {"coordination": 6.5, "bond_A": 2.133, "bader_charge_e": 2.68, "mean_born_charge_e": 5.18, "shift_against_O_pm_per_MV_per_cm": 0.53}, "O": {"coordination": 3.4, "bond_A": 2.127, "bader_charge_e": -1.36, "mean_born_charge_e": -2.56}}, "largest_shear_stress_that_the_held_shape_leaves_GPa": 0.3, "vacancies'_and_guest_anions'_sites": [{"what": "anion vacancy", "bonded_sites": ["Hf", "Mg", "Zr"], "nearest_dopant_A": 2.0, "nearest_vacancy_A": 6.2}, {"what": "anion vacancy", "bonded_sites": ["Hf", "Mg", "Zr"], "nearest_dopant_A": 2.0, "nearest_vacancy_A": 6.2}], "effective_polar_frequency_per_cm": 348, "ions'_part_of_the_permittivity_33": {"linear": 13.7, "between fields of ±1 MV/cm": 13.7}}}}, "changes": {"from": "Hf0.5Zr0.5O2, stress-free", "the polar phase's mean static permittivity": {"r²SCAN+rVV10": 0.2, "r²SCAN": -0.1, "PBEsol": 0.1, "LDA": 0.7, "HSE06": -0.1, "methods_agree_on_the_sign": "too close to tell"}, "the polar phase's e33, in C/m²": {"r²SCAN+rVV10": 0.73, "r²SCAN": 0.67, "PBEsol": 0.67, "LDA": 0.76, "HSE06": 0.65, "methods_agree_on_the_sign": "yes"}, "the polar phase's d33 with its plane clamped, in pm/V": {"r²SCAN+rVV10": 1.9, "r²SCAN": 1.7, "PBEsol": 1.79, "LDA": 2.03, "HSE06": 1.58, "methods_agree_on_the_sign": "yes"}, "the tetragonal phase's mean static permittivity": {"r²SCAN+rVV10": -20.9, "r²SCAN": -46.5, "PBEsol": -19.7, "LDA": -8.3, "HSE06": -32.9, "methods_agree_on_the_sign": "yes"}, "the monoclinic phase's mean static permittivity": {"r²SCAN+rVV10": -0.9, "r²SCAN": -0.8, "PBEsol": -0.9, "LDA": -0.9, "HSE06": -0.7, "methods_agree_on_the_sign": "yes"}}, "r²SCAN+rVV10_structure_of_the_polar_phase": {"cell_A": [[10.44, 0.0, 0.0], [0.0, 10.091, 0.0], [0.0, 0.0, 10.155]], "fractional_positions": {"Mg": "0.9796 0.9590 0.0102; 0.7619 0.5075 0.7327", "Hf": "0.9834 0.9906 0.5064; 0.0152 0.7588 0.2521; 0.9811 0.4982 0.5006; 0.0251 0.2789 0.7408; 0.7322 0.7568 0.4956; 0.7361 0.2630 0.5108; 0.5154 0.7541 0.7483; 0.5158 0.7591 0.2492; 0.4933 0.4895 0.0004; 0.4851 0.4900 0.4996; 0.5242 0.2642 0.7530; 0.2620 0.9875 0.2539; 0.2307 0.7587 0.0017; 0.2327 0.7599 0.5032; 0.2521 0.2598 0.9860", "Zr": "0.0100 0.7574 0.7544; 0.9818 0.4876 0.9955; 0.0064 0.2621 0.2636; 0.7484 0.9836 0.7442; 0.7699 0.9913 0.2455; 0.7341 0.7546 0.9944; 0.7652 0.4939 0.2517; 0.7435 0.2558 0.0037; 0.4812 0.9915 0.0032; 0.4814 0.9911 0.5010; 0.5199 0.2571 0.2534; 0.2581 0.9895 0.7583; 0.2711 0.4997 0.7483; 0.2652 0.4929 0.2435; 0.2379 0.2563 0.4962", "O": "0.8624 0.8802 0.8720; 0.8783 0.8551 0.6237; 0.8671 0.8589 0.3765; 0.8780 0.8390 0.1282; 0.9310 0.5879 0.8249; 0.8171 0.5936 0.5557; 0.9348 0.5895 0.3182; 0.8141 0.5840 0.0653; 0.8954 0.3170 0.8860; 0.8846 0.3636 0.6271; 0.8653 0.3562 0.3805; 0.8857 0.3606 0.1323; 0.8305 0.1014 0.5970; 0.9316 0.0929 0.3363; 0.8529 0.0992 0.0821; 0.6036 0.8967 0.8716; 0.6284 0.8900 0.6202; 0.6138 0.8948 0.3721; 0.6337 0.8943 0.1212; 0.6840 0.6707 0.8140; 0.5640 0.6602 0.5656; 0.6829 0.6632 0.3165; 0.5666 0.6598 0.0710; 0.6230 0.3882 0.8813; 0.6313 0.3945 0.6265; 0.6182 0.3932 0.3786; 0.6365 0.3916 0.1286; 0.6873 0.1525 0.8307; 0.5756 0.1512 0.5838; 0.6850 0.1566 0.3317; 0.5769 0.1510 0.0807; 0.3616 0.8567 0.8769; 0.3786 0.8569 0.6276; 0.3655 0.8534 0.3762; 0.3811 0.8553 0.1264; 0.4379 0.5895 0.8215; 0.3190 0.5917 0.5680; 0.4339 0.5876 0.3150; 0.3166 0.5849 0.0646; 0.3747 0.3600 0.8703; 0.3864 0.3535 0.6230; 0.3656 0.3575 0.3708; 0.3908 0.3532 0.1196; 0.4173 0.1057 0.8344; 0.3167 0.0922 0.5778; 0.4274 0.0926 0.3260; 0.3048 0.0911 0.0766; 0.1106 0.8879 0.8809; 0.1292 0.8965 0.6290; 0.1158 0.8935 0.3804; 0.1318 0.8908 0.1310; 0.1848 0.6633 0.8199; 0.0679 0.6616 0.5735; 0.1853 0.6587 0.3239; 0.0730 0.6462 0.0796; 0.1313 0.4020 0.8691; 0.1359 0.3980 0.6203; 0.1139 0.3963 0.3718; 0.1327 0.3518 0.1166; 0.1494 0.1479 0.8438; 0.0723 0.1586 0.5783; 0.1760 0.1554 0.3198"}}, "notes_on_the_results": {"doubts": ["In r²SCAN+rVV10, r²SCAN, PBEsol and HSE06 the tetragonal cell has distorted with the cell's own period, and only 49 to 71% of the Hf and Zr that could have eight bonds keep them. That can halve its permittivity."]}, "run_times": ["one phase's search with PET-MAD, and its r²SCAN+rVV10 relaxations in our DFT code, 3 runs (94 atoms): 1,218 to 1,842 s each on 4 vCPUs (AMD EPYC).", "one phase's search with PET-MAD, and its r²SCAN+rVV10 relaxations in our DFT code, 3 runs (94 atoms): 1,594 to 2,554 s each on 8 vCPUs (AMD EPYC).", "r²SCAN+rVV10 relaxations and responses to fields and strains, for 3 phases, in our DFT code (94 atoms): 2,409 s on 16 vCPUs (AMD EPYC).", "the phases relaxed again in r²SCAN, in our DFT code, with steps from PET-MAD (94 atoms): 174 s on 8 vCPUs (AMD EPYC).", "r²SCAN relaxations and responses to fields and strains, for 3 phases, in our DFT code (94 atoms): 1,315 s on 16 vCPUs (AMD EPYC).", "the phases relaxed again in PBEsol, in our DFT code, with steps from PET-MAD (94 atoms): 92 s on 8 vCPUs (AMD EPYC).", "PBEsol relaxations and responses to fields and strains, for 3 phases, in our DFT code (94 atoms): 1,364 s on 16 vCPUs (Intel Xeon).", "the phases relaxed again in LDA, in our DFT code, with steps from PET-MAD (94 atoms): 128 s on 8 vCPUs (AMD EPYC).", "LDA relaxations and responses to fields and strains, for 3 phases, in our DFT code (94 atoms): 894 s on 16 vCPUs (AMD EPYC).", "HSE06 relaxations and responses to fields and strains, for 3 phases, in our DFT code (94 atoms): 405 s on one H200."]}